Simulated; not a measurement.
{"formula": "CsAsOF4", "space_group": "P2_1/c", "property": "band gap", "method": {"name": "HSE06, without phonons or spin–orbit coupling, but for the values that name the coupling", "program": "dft"}, "notes": ["Coordinates of k are in the reciprocal axes of the conventional cell."], "values": {"band_gap_eV": 6.42, "gap_type": "indirect", "valence_top_at": "zone-boundary point k = (0.5, 0, 0)", "conduction_bottom_at": "Γ", "least_direct_gap_eV": 6.45, "least_direct_gap_at": "Γ", "band_gap_with_spin_orbit_eV": 6.42}, "structure": {"cell": {"a": 5.179, "b": 6.489, "c": 14.145, "beta": 96.16}, "sites": [["Cs", "4e", 0.0984, 0.1216, 0.1558], ["As", "4e", 0.4662, 0.609, 0.0779], ["O", "4e", 0.2968, 0.0869, 0.5053], ["F", "4e", 0.2238, 0.6168, 0.1563], ["F", "4e", 0.3009, 0.685, 0.5159], ["F", "4e", 0.3543, 0.2022, 0.854], ["F", "4e", 0.376, 0.5764, 0.8426]], "relaxed_in": "r²SCAN", "starting_structure": "a calculated one from the Materials Project"}, "ground_state": {"method": "r²SCAN", "program": "dft", "energy_above_hull_meV_per_atom": 0, "band_gap_eV": 5.05, "magnetic_order": "none"}, "notes_on_the_results": {"notes": ["Spin–orbit coupling doesn't change the gap in r²SCAN on this structure, and so is taken not to change HSE06's."], "on_the_method": {"known_error": "In our tests on 19 crystals other than halides to which it gave over 6 eV, HSE06 missed the measured gap, mostly an edge of absorption, by 0.65 eV on average, and was usually too narrow."}}, "run_times": {"this_property": ["HSE06 single point with band energies (28 atoms, 18 k-points, bands at 6 k-points): 58 s on 16 vCPUs (AMD EPYC).", "r²SCAN+SOC single point with band energies (28 atoms, 24 k-points, with a search for the band edges over many further k-points): 29 s on 16 vCPUs (AMD EPYC).", "Together these used 23 vCPU-minutes.", "Of these, the runs added for a study of the band edges with spin–orbit coupling (methods run: r²SCAN+SOC) used 7.7 vCPU-minutes.", "A calculation may also rest on runs that weren't added for it."]}}